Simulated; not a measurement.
{"formula": "Mg2TiO4", "space_group": "P4_122", "property": "barrier to an ion's migration", "of": {"ion": "Mg", "charge": 2, "mechanism": "vacancy", "path": "the easiest"}, "method": {"name": "r²SCAN in a supercell, on paths from nudged elastic bands in the learned potential PET-MAD", "program": "The DFT code, with UPET 0.3.1 and ASE 3.30 for the paths", "known_error": "For doubly charged ions in crystals without moments we have compared only four barriers with measurements, which plain r²SCAN missed by 0.1 to 0.3 eV, three of them too low."}, "notes": ["The barrier is the least energy, above the lowest form of one isolated vacancy, at which the hops that were found join into an endless path. The energy to make the vacancy, its binding to other defects, and zero-point motion are left out.", "The supercell has 56 atoms and repeats every 8.5 Å, with the crystal's lattice held. The vacancy is made by removing Mg²⁺, against a uniform background charge, so no polaron goes with it.", "The potential's own figures and the size corrections come from structures that the learned potential PET-MAD relaxed and DFT didn't. The potential was trained on r²SCAN, and has no notion of charge.", "Each energy has its own size correction, for the strain between the defect and its periodic copies, which the potential finds in a cell of 280 atoms. By a sum over point charges, the charge's interaction with its copies makes the barrier too high by about 0.6 eV divided by the static permittivity, which wasn't calculated.", "The limiting hop is that of DFT's path, and needn't be the one that sets the potential's own barrier.", "An element's sites are numbered in the order in which the structure lists them.", "The search follows a limited number of forms and hops, and can miss a lower path.", "Fixed settings of the search for hops, unless a run says otherwise: BFGS relaxes the defect's forms to 0.015 eV/Å or for 150 steps, whichever comes first. Each hop is first relaxed halfway along, in up to 5 of the roomiest ways past the atoms in between. Only hops that may bear on a barrier, and a few more, get a band, by one of those ways. Another way gets one only if its middle lies below that band's top, so a lower way can be missed. A band starts with 5 to 9 images between its ends, and has springs of 1 eV/Å² and the improved tangent. FIRE moves it to 0.3 eV/Å or for 25 steps, and then, with its top image climbing and looser limits for the others, to 0.04 eV/Å or for 80 steps. A band that passes a resting place is split there. A top image that hasn't settled is then moved on its own, by BFGS. A hop is given up if its ends relax to other places, if over 0.12 eV/Å is left on its top image, or if an atom jumps over 2.2 Å between images. In a larger cell BFGS relaxes each form and saddle to 0.01 eV/Å or for 110 steps, with a saddle kept from moving along its unstable mode, or along its band if none is found. It counts as lost there if its fastest atom's distance to one of its 4 nearest neighbours changes by over 0.3 Å. Any band still running 120 minutes into the search is stopped, and so is any relaxation at 180 minutes.", "Fixed settings of the denser bands in PET-MAD: up to 12 hops that still have no saddle, and may decide the easiest path or the barrier that was asked for, get such bands from two starts, and keep the lower. Those have 7 to 35 images between their ends, whatever number the run has set, and springs of 5 eV/Å². FIRE moves them whole for up to 250 steps, and only then do their top images climb, by BFGS. They are given up 220 minutes into the search, and in this potential the search's other two limits on time are 180 minutes longer than usual.", "Fixed settings of DFT's correction of a hop: it takes up to 10 quasi-Newton steps, which start from the potential's force constants and move no atom over 0.2 Å. They end once the next is predicted to change the energy by under 0.02 eV, or 0.06 after the last that is allowed, and that change is added. A saddle whose first forces reach 0.15 eV/Å (rms) is also tested by a step off it, if any step is left.", "The remaining notes are on the crystal's structure and ground state.", "In a wide-gap oxide of Ti, V, Nb, Ta, Mo or W, the gap in r²SCAN is typically 0 to 15% below the measured edge of absorption, by our tests."], "values": {"barrier_eV": 0.82, "path_crosses_the_crystal": "along c", "hops_calculated_in_DFT": [{"between": "Mg1 and Mg1", "length_Å": 2.97, "direction": "along ⟨111⟩", "saddle_above_the_lowest_form_eV": 0.82}, {"between": "Mg2 and Mg2", "length_Å": 3.67, "direction": "along ⟨201⟩", "saddle_above_the_lowest_form_eV": 0.98}, {"between": "Mg2 and Mg2", "length_Å": 3.63, "direction": "along ⟨201⟩", "saddle_above_the_lowest_form_eV": 0.98}], "neighbours_of_the_moving_ion": {"at_the_limiting_saddle": "3 O at 1.88 to 1.92 Å", "nearest_other_atom_there": "O at 2.53 Å", "nearest_O_there_had_they_not_moved": "1.67 to 1.88 Å", "nearest_O_when_it_is_on_its_lattice_site": "6 at 2.06 to 2.10 Å"}, "size_correction_in_the_barrier_eV": -0.07, "by_the_learned_potential_alone": {"barrier_eV": 0.82, "energies_along_the_limiting_hop_without_size_correction_eV": [0.0, 0.15, 0.64, 0.9, 0.74, 0.89, 0.64, 0.15, 0.0], "limiting_hop_bows_by_Å": 0.7}}, "structure": {"cell": {"a": 5.978, "c": 8.396}, "sites": [["Mg", "4a", 0, 0.2485, 0], ["Mg", "4c", 0.2521, 0.2521, 0.375], ["Ti", "4b", 0.5, 0.2365, 0], ["O", "8d", 0.0266, 0.2627, 0.7523], ["O", "8d", 0.2607, 0.4831, 0.9834]], "relaxed_in": "r²SCAN", "starting_structure": "a calculated one from the Materials Cloud three-dimensional crystals database, as copied in the data set Massive Atomic Diversity"}, "ground_state": {"method": "r²SCAN", "program": "dft", "energy_above_hull_meV_per_atom": 5, "magnetic_order": "none"}, "notes_on_the_results": {"notes": ["As the potential relaxes it, without DFT, the vacancy is lowest at Mg1. It is 0.36 eV higher at Mg2.", "In the potential, and before any correction for the cell's size, the limiting hop has a resting place on the way, 0.16 eV below the saddle.", "On the potential's vacancy and saddle, r²SCAN found forces of 0.13 eV/Å (rms). Relaxing them in r²SCAN moved atoms by up to 0.03 Å. That took 1 step for the vacancy and 1 step for the saddle.", "Of 6 candidate hops, the potential has a finished band for 3. Those with no finished band include one from Mg1 to Mg2, of 3.51 Å, whose roughly relaxed middle lies at 1.52 eV.", "Joining hops into one network in all three directions takes 0.98 eV, by a calculation that rests partly on structures which only the potential relaxed.", "In the supercell the potential has 0.81 eV for the saddle that limits its own easiest path, and on the same structures, with no atom moved, a second potential, PET-OMat, has 1.00 eV."]}, "run_times": {"this_property": ["The learned potential PET-MAD, relaxations and nudged elastic bands for a vacancy's hops, then single points of the smaller cell in PET-OMat (55 atoms, at least 3 paths, minima and saddles relaxed again with 279 atoms): 3.9 min on 16 vCPUs (AMD EPYC).", "The learned potential PET-MAD, finite-difference Hessian to precondition DFT's steps, 4 runs (55 atoms): 43 to 71 s each on 4 vCPUs (AMD EPYC), summing to 3.8 min.", "r²SCAN single point, 8 runs (55 atoms, 1 k-point, charged cell): 13 to 18 s each on 4 vCPUs (AMD EPYC), summing to 2.1 min.", "Together these used 86 vCPU-minutes."]}}